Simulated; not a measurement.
{"film": "amorphous In–Ga–Zn oxide (In:Ga:Zn = 2:1:2)", "defect": "one added H", "method": "Plane-wave PAW DFT in VASP 6.6.1, with the potentials In_d, Ga_d_GW, Zn, O and H, at 450 eV, in a periodic amorphous cell of about 72 metal atoms, made self-consistent at the one k-point (¼, ¼, ¼). Each run begins with a rough one in PBEsol, which in a charged cell gives a BRMIX warning, as it starts from neutral atoms. Every run is a single point at a structure that r²SCAN relaxed in our DFT code, in a cell that a learned potential had quenched. A defect's structure is a minimum from a search about one site. It needn't be the lowest there, nor its charge the stable one. The cell has one defect for about 100 O, and a uniform background cancels any charge. Its O are matched to the perfect film's by the least movement, which also names any vacant site, and a distance from the defect is from the nearest of that site and its H. r²SCAN and LAK are meta-GGAs, and HSE06 is a screened hybrid. A quadrupole coupling, as NMR sees it, is C_Q = eQV_zz/h, where V_zz is the largest principal value in size of the electric field gradient at the nucleus, with the atoms at rest and no spin. η is that tensor's asymmetry, from 0 to 1, and near 1 the sign of C_Q means little. Q is 2.85783 for ²H, −25.58 for ¹⁷O, 772 for ¹¹⁵In, 107 for ⁷¹Ga and 122 for ⁶⁷Zn, in mb (Pyykkö, Mol. Phys. 116, 1328, 2018), the last good to 8%. The cores are frozen, so their polarisation is left out. The atoms described are any H, any hydroxyl's O, the nearest metal to any H on metal and, where electrons are trapped, the nearby metal or pair of metals whose spheres gain most s electrons in r²SCAN. Beside an H, those must also match the metals that hold the electrons in our DFT code. If that leaves no O or no metal, the most changed one is added, which is that within 4 Å whose 1s level the defect moves most, up or down. In, Ga and Zn count as bonded to O within 2.65, 2.35 and 2.5 Å, and to H within 2.45, 2.2 and 2.25, and H to O within 1.3.", "film's_making": "The film is modelled by 7 cubic, periodic and stoichiometric cells of 161 atoms, with no surface and no hydrogen of their own. A learned potential cooled each from a melt, at 10 K/ps from 1,900 to 700 K, at no pressure. 1 more of this film's cells was dropped for beginning to crystallise. r²SCAN relaxed the cells to zero pressure, though a cube keeps a shear stress of about 1 GPa, and aged them: it put a vacancy (neutral, and +2) or a proton at each O, or a hydride beside each metal atom, relaxed, undid that and relaxed again, and kept any form that was over 0.04 eV lower with no O–O or metal–metal bond. A wider search can still find lower ones. A sputtered or ALD film isn't made so, and its structure may differ.", "known_errors": "Against PySCF's r²SCAN with all electrons in 11 small molecules, the gradients at In, Ga and Zn were on average 10 to 12% too small with the usual potentials, and 2 to 4% with semicore ones, which free the next s and p shells. With either they were about 4% too small at O, and 3% too large at H. In four cells of amorphous InGaZnO₄, semicore potentials raised In's by 10%, Ga's by 9% and Zn's by 4%. No value here is corrected for that. In five defects' cells with the usual potentials, a cutoff of 600 eV or four k-points moved an element's in r²SCAN by under 1% on average. No larger cell was tried, and no second code has repeated a film.", "lab_check": "Against seven measured couplings of Zn, Ga and O in crystalline oxides and hydroxides, r²SCAN's median miss was 20%, which misses our bar of 15%, LAK's 20% and HSE06's 18%. r²SCAN's were 20 to 26% too small at three Ga, 43% at the one Zn, and up to 17% too large at three O. With semicore potentials, which we tried afterwards, its median miss was 18%. We found none at In or H, or in a film.", "series": "Quadrupole couplings: added H atoms in amorphous In–Ga–Zn oxide (In:Ga:Zn = 2:1:2)", "cell": {"name": "cell 7, site 105", "atoms_with_no_defect": "In28 Ga14 Zn28 O91", "side_Å": 12.69, "film's_density_g/cm³": 6.03}, "charge": "+1", "hydrogen_is": "a hydroxyl", "atoms_within_4_Å_of_the_defect_or_described_below,_by_their_numbers_in_this_cell,_xyz_in_Å": "H 161: 0.00 0.00 0.00; O 128: 0.94 -0.21 0.18; O 96: -1.34 0.78 -1.24; Zn 59: 1.74 1.52 0.65; Zn 42: 1.24 -2.14 0.30; Zn 54: 1.75 0.31 -1.79; In 23: -1.40 -1.23 -1.87; O 154: -0.51 -2.58 -0.43; O 82: 1.28 2.26 -1.07; O 102: 0.47 -0.81 -2.77; In 7: -0.74 2.84 -0.79; Ga 38: -0.78 1.35 2.71; O 135: -2.11 0.13 2.36; O 144: -1.55 2.54 1.21; O 81: 0.98 1.97 2.36; O 105: 2.35 -2.44 -1.31; Zn 60: -3.08 1.46 -1.61; Zn 50: -3.23 1.35 1.44; O 76: 3.57 1.56 0.68; O 153: 0.15 0.13 3.98", "about_this_form": ["The film doesn't go back once this defect is undone, so its changes include a lasting rearrangement."], "nuclei": [{"nucleus": "²H of atom 161", "is": "a hydroxyl's H", "neighbours_(and_how_many_O_each_metal_has)": "nearest O at 0.978 and 1.99 Å; its O has Zn at 1.96 Å (4 O), Zn at 1.96 Å (4 O), Zn at 2.19 Å (5 O)", "C_Q_MHz": {"r²SCAN": 0.256, "LAK": 0.255, "HSE06": 0.257}, "η": {"r²SCAN": 0.07, "LAK": 0.08, "HSE06": 0.07}}, {"nucleus": "¹⁷O of atom 128", "is": "a hydroxyl's O", "neighbours_(and_how_many_O_each_metal_has)": "Zn at 1.96 Å (4 O), Zn at 1.96 Å (4 O), Zn at 2.19 Å (5 O); H at 0.978 Å", "from_the_defect_Å": 0.98, "in_the_perfect_film": "Ga at 1.90 Å (4 O), Zn at 1.96 Å (4 O), Zn at 2.02 Å (4 O), In at 2.42 Å (5 O)", "moved_from_there_Å": 0.75, "in_the_perfect_film_in_r²SCAN": {"C_Q_MHz": -1.76, "η": 0.53}, "C_Q_MHz": {"r²SCAN": -5.9, "LAK": -6.21, "HSE06": -5.93}, "η": {"r²SCAN": 0.54, "LAK": 0.45, "HSE06": 0.56}}, {"nucleus": "⁶⁷Zn of atom 50", "is": "the most changed metal within 4 Å", "neighbours": "O at 1.90, 1.96, 2.03 and 2.08 Å; nearest metal Zn at 2.68 Å", "from_the_defect_Å": 3.79, "in_the_perfect_film": "O at 1.92, 1.94, 2.00 and 2.04 Å; nearest metal Zn at 2.80 Å", "moved_from_there_Å": 0.26, "in_the_perfect_film_in_r²SCAN": {"C_Q_MHz": -7.0, "η": 0.83}, "C_Q_MHz": {"r²SCAN": 17.5, "LAK": 17.9, "HSE06": 18.0}, "η": {"r²SCAN": 0.83, "LAK": 0.83, "HSE06": 0.87}}], "other_atoms_within_4_Å": {"columns": "the atom (and its neighbours), its distance from the defect in Å, C_Q in MHz in the perfect film in r²SCAN, the same here in r²SCAN, LAK and HSE06, and η here in r²SCAN", "rows": ["O 96 (In2Zn) 1.98 -4.00 4.98 4.62 5.24 0.75", "Zn 59 (4 O) 2.40 29.7 20.5 20.9 21.0 0.29", "Zn 42 (4 O) 2.49 18.8 -17.7 -17.9 -18.7 0.06", "Zn 54 (5 O, was 4 O) 2.52 -18.6 -12.5 -12.8 -12.8 0.30", "In 23 (6 O, was 5 O) 2.64 316 -202 -201 -210 0.87", "O 154 (InGaZn, was In2GaZn) 2.66 -3.16 4.67 4.28 4.87 0.62", "O 82 (In2Zn2) 2.81 4.26 2.86 2.58 3.08 0.69", "O 102 (In2Zn2) 2.92 -1.71 1.97 1.87 2.07 0.86", "In 7 (6 O) 3.04 -228 181 179 190 0.79", "Ga 38 (5 O, was 4 O) 3.13 33.0 -22.1 -22.4 -23.0 0.71", "O 135 (InGaZn) 3.17 4.18 -4.57 -4.28 -4.78 0.64", "O 144 (InGaZn2, was InZn2) 3.21 -2.95 3.86 3.64 4.04 0.57", "O 81 (InGaZn2) 3.22 2.22 1.78 1.63 1.89 0.58", "O 105 (In2Zn) 3.63 4.27 5.27 4.94 5.49 0.61", "Zn 60 (4 O) 3.77 18.6 20.9 21.2 21.1 0.82", "O 76 (InGaZn) 3.96 5.30 4.90 4.48 5.15 0.64", "O 153 (In3Ga) 3.98 3.76 3.03 2.81 3.12 0.80"]}, "run_times": ["r²SCAN ground state, with core levels and field gradients, in VASP, 2 runs (161 to 162 atoms): 686 to 718 s each on 16 vCPUs (AMD EPYC).", "LAK ground state, with core levels and field gradients, in VASP (162 atoms): 910 s on 16 vCPUs (Intel Xeon).", "HSE06 ground state, with core levels and field gradients, in VASP (162 atoms): 2,085 s on 16 vCPUs (AMD EPYC)."]}